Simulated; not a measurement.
{"formula": "ZnCr2S4", "space_group": "Fd-3m", "property": "surface energy and band edges", "of": {"face": "(1 0 0)", "terminations": ["half a plane of Zn, with 2 S at 1.16 Å beneath it as cut", "half a plane of Zn, with 2 S at 1.16 Å beneath it as cut"]}, "method": {"name": "r²SCAN on a slab, with HSE06 for the band edges that are marked so", "program": "dft", "known_error": "Magnets with a gap are untested, and on ten faces of other crystals ionisation energies were on average 0.8 eV too low in r²SCAN and 0.4 eV off in HSE06, and up to 1.7 and 1.1 too low."}, "notes": ["The slab was started in the crystal's magnetic order, and no other was tried at the face.", "The band edges are the crystal's own, and leave out the face's states in the gap, which either side may hold.", "The moments are sizes, for each element's outermost atoms, however deep those lie. Each is within a sphere whose radius is about 0.4 of its atom's shortest bond, so a change in that bond at the face changes the value by that alone.", "The cut leaves half of one plane on each side, and a face that ends in a whole plane can have very different values.", "The cut breaks 8.0 Cr–S (2.41 Å) and 4.0 Zn–S (2.33 Å) bonds per nm², for the two new faces together.", "The slab's two sides end in the same planes, but their atoms may lie differently, so its energy and stress are their means, and any pair of numbers has one for each.", "The slab's atoms weren't shaken in DFT, so any distortion that orders the orbitals at the face may have been missed. In our tests with a U on six faces whose ions have a choice of orbitals, shaking lowered two surface energies, by 12 and 23%.", "The slab is bare and stoichiometric. A learned potential (PET-OMat) chose its cut and starting positions, from which r²SCAN relaxed it, with its middle held. A reconstruction may have been missed.", "The remaining notes are on the crystal's structure and ground state.", "r²SCAN can choose the wrong magnetic order, or give one to a crystal that really has none."], "caution": "Some of these results are doubtful; see the notes after them.", "structure": {"origin_choice": 2, "cell": {"a": 10.004}, "sites": [["Zn", "8a", 0.125, 0.125, 0.125], ["Cr", "16d", 0.5, 0.5, 0.5], ["S", "32e", 0.2596, 0.2596, 0.2596]], "relaxed_in": "r²SCAN", "starting_structure": "a measured one from the Crystallography Open Database", "slab": {"atoms": 112, "thickness_A": 20.0, "surface_cell": {"a": 7.07, "b": 14.15, "gamma": 90.0}}}, "values": {"mean_surface_energy_J_per_m2": 0.87, "ionisation_energy_eV": [6.2, 6.19], "electron_affinity_eV": [5.27, 5.25], "ionisation_energy_hse06_eV": [6.57, 6.54], "electron_affinity_hse06_eV": [4.89, 4.86], "filled_surface_states_above_valence_top_eV": 0.68, "mean_tensile_surface_stress_averaged_over_directions_N_per_m": -0.2, "outer_atoms_move_out_from_slab_middle_A": [{"Zn": -1.48}, {"Zn": -1.47}], "moment_within_spheres_of_topmost_atoms_μB": [{"Cr": 2.72}, {"Cr": 2.72}], "their_moment_within_spheres_in_the_crystal_μB": [{"Cr": 2.77}, {"Cr": 2.77}]}, "ground_state": {"method": "r²SCAN", "program": "dft", "energy_above_hull_meV_per_atom": 0, "magnetic_order": "ferromagnetic"}, "notes_on_the_results": {"notes": ["Relaxing forms new Zn–S bonds of 2.48 Å in place of severed ones.", "It moves Zn atoms by up to 1.6 Å, so the values are of a face that has rearranged, and may no longer end as it was cut.", "Another cut of this face, which the learned potential puts about as low or lower, wasn't calculated to the end or failed a check.", "The remaining notes are on the crystal's structure and ground state.", "The gap depends on the magnetic order: on the k-points of the final runs in r²SCAN, an order with opposed spins at +1.5 meV per Cr has a gap about 0.7 eV wider than the given order's.", "Without a U, the gap in r²SCAN of a compound with moments on an open d shell can be several times too narrow."]}, "run_times": {"this_property": ["The learned potential PET-OMat, first guess at the structure, which DFT may not use (14 atoms): 10 s on 4 vCPUs (AMD EPYC).", "The learned potential PET-OMat, screening and relaxations of candidate slabs, 4 runs: from 71 s (at most 96 atoms, 1 face) to 3.3 min (at most 200 atoms, 1 face) on 16 vCPUs (Intel Xeon), summing to 8.6 min.", "r²SCAN single point, 20 runs (spin-polarised): from 23 s (42 atoms, 6 k-points, cell with vacuum) to 8.3 min (112 atoms, 32 k-points, cell with vacuum) on 16 vCPUs (AMD EPYC), summing to 47 min.", "r²SCAN single point, 2 runs (14 atoms, spin-polarised): 26 s (112 k-points) and 27 s (96 k-points) on 4 vCPUs (AMD EPYC).", "r²SCAN single point, 2 runs (14 atoms, spin-polarised): 29 s (120 k-points) and 1.9 min (832 k-points) on 4 vCPUs.", "r²SCAN single point (28 atoms, 56 k-points, spin-polarised): 26 s on 16 vCPUs (AMD EPYC).", "r²SCAN single point (28 atoms, 480 k-points, spin-polarised): 8 s on one H100 GPU.", "r²SCAN relaxation in a fixed cell, 7 runs (spin-polarised, cell with vacuum): from 69 s (42 atoms, 12 k-points, 6 steps) to 5.9 min (112 atoms, 8 k-points, 6 steps) on 16 vCPUs (AMD EPYC), summing to 21 min.", "r²SCAN single point with band energies, 2 runs (bands at 14 k-points, spin-polarised, cell with vacuum): 1.9 min (70 atoms, 12 k-points) and 8.8 min (112 atoms, 8 k-points) on 16 vCPUs (AMD EPYC).", "r²SCAN single point with band energies, 2 runs (14 atoms, bands at 1 k-point, spin-polarised): 8 s (3×3×3 k-mesh) and 9 s (4×4×4 k-mesh) on 4 vCPUs (AMD EPYC).", "HSE06 single point with band energies (14 atoms, 3×3×3 k-mesh, bands at 1 k-point, spin-polarised): 18 s on 16 vCPUs (AMD EPYC).", "HSE06 single point, 3 runs (6 k-points, spin-polarised, cell with vacuum): from 4.5 min (42 atoms) to 20 min (84 atoms) on 16 vCPUs (AMD EPYC), summing to 35 min.", "Together these used 33 vCPU-hours and 8 s of an H100.", "These runs were for 6 cuts of its faces together."]}}